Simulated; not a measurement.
{"step": "Ru(C2H5)F4* + H* → RuF4* + C2H6*", "face": "Ru(0001)", "about": "Part of a network of reactions for the thermal atomic layer deposition of Ru on itself. The slab was cut from the crystal at rev-vdW-DF2's lattice (a = 2.711, c = 4.276 Å), and is 6.4 Å thick, with its lowest 50% of atoms held. In rev-vdW-DF2's tests of this slab with Cl, CO and an adatom, a finer k-mesh than the energies' moved an energy of adsorption by up to 0.01 eV (0.5%), a wider cell (where the site was the same) by 0.01 eV (0.6%), and more held layers by 0.07 eV (3.3%), where the percentages are of those energies' mean size.", "method": "Plane-wave PAW DFT in our DFT code. rev-vdW-DF2 made the structures and vibrations, from starts that learned potentials proposed, and r²SCAN+rVV10, optB88-vdW and RPBE are single points on those structures. optB88-vdW is close kin to rev-vdW-DF2, so their agreement shows little, and RPBE has no dispersion, so it binds large fragments too weakly. A star marks what is adsorbed. Each fragment is alone in its cell on a clean face, where a film that grows is crowded and rough. Energies are electronic, with no zero-point energy unless they say so. The slab is Ru64, with its lowest 32 atoms held, in a cell of 1.02 nm² by 25 Å, with a dipole correction. Its k-mesh is 2×2 shifted for structures and 3×3 shifted for energies, which are extrapolated from a Gaussian smearing of 0.2 eV. Each energy had a search for lower electronic states. rev-vdW-DF2's also tested for a magnet, and the other methods have spin only where it found one. Wavenumbers are with the slab held still, so by the reduced mass the stretch of a bond to one of its atoms is too low, by up to about half where that atom is much the lighter. Reactants and products are each at their lowest found, and apart, from runs that aren't among those timed here. Atoms count as bonded within 1.22 times the sum of their covalent radii plus 0.1 Å, and hollows of different stacking aren't told apart.", "search": "The learned potential PET-MAD began 18 scans and 40 guesses with the bonds half made, and refined the lowest, which it also tried at 24 other places. Another learned potential climbed from 32 copies of the lowest tops. DFT tried 2 of the lowest paths, and a lower one may exist. Moves between sites and conformers are taken to be faster than the step. One calculator jumped between all these structures, which is the likely cause of any warning on its trajectory's energy.", "known_errors": ["Against 15 barriers of small molecules on Ru, Rh, Ir and NiAl, derived from measurements (three are those of functionals that match molecular beams, one of them RPBE), the mean absolute error was 0.41 eV (46% of the mean size) in rev-vdW-DF2, 0.50 (55%) in r²SCAN+rVV10, 0.35 (39%) in optB88-vdW and 0.16 (18%) in RPBE. On average rev-vdW-DF2 put the 7 from the gas 0.56 eV (77%) too low, the 5 splittings on the surface 0.29 eV (31%) too low and the 3 recombinations 0.28 eV (22%) too high. In rev-vdW-DF2, 29 differences between them of over 0.2 eV (0.87 on average) were 58% off, and 86% had the right sign. So rev-vdW-DF2 missed our pass mark (0.2 eV and 25%, with differences under 50% off and 85% right in sign). RPBE met it. Trends between faces are barely tested. No measured case had a halogen, a precursor or a large ligand, or was on Mo or a silicide.", "In all 26 whole reactions that were checked against tabulated enthalpies (of metal halides, carbonyls and RuO₄), all four methods put the way from the gaseous precursor to the film too far uphill, by a mean 1.6 to 1.9 eV a molecule (47% to 57% of the mean size). Their spread doesn't show this error, and how it's shared among the steps is unknown.", "A random 162 steps were searched again on PET-MAD alone, about three times as hard and from another seed. In rev-vdW-DF2 its top was over 0.1 eV lower (about 14% of a typical barrier) in 24, and that much higher in 11. Only 10 of the lower ones were converged saddles that lead to the products, and those were at most 0.5 eV lower.", "As a test of the program alone, VASP made r²SCAN+rVV10 single points on the same structures for 1099 steps of smaller fragments without spin. Its barriers differed from our DFT code's by a mean 0.004 eV (0.6% of their mean size), and by at most 0.03."], "outcome": "On the lowest proposed path DFT couldn't converge this step's saddle, so the barrier is only an estimate, which may be too high or too low. The top is no stationary point: DFT relaxed it with its reacting coordinates held where PET-MAD's path was highest, and with springs on any other bond within the adsorbate that was about to part. ", "reaction_energy_eV": {"rev-vdW-DF2": 0.23, "r²SCAN+rVV10": 0.28, "optB88-vdW": 0.0, "RPBE": -0.08, "range": "0.36 eV, 244% of their mean size (0.28 eV without RPBE)", "signs": "differ, but only by RPBE's"}, "in_rev-vdW-DF2": {"apart": {"Ru(C2H5)F4*": "Ru to 3 Ru; C to 1 Ru; H to 1 Ru; F to 1 Ru (×3)", "H*": "H to 3 Ru", "RuF4*": "Ru to 1 Ru; F to 1 Ru (×4)", "C2H6*": "no bond to the slab"}, "at_the_top": {"bonds_to_the_slab_Å": {"Ru1–Ru(s)": [2.65, 2.67, 2.94], "F9–Ru(s)": [2.06], "F10–Ru(s)": [2.14], "F11–Ru(s)": [2.13], "H13–Ru(s)": [1.82]}, "own_bonds_Å": {"Ru1–C2": 2.22, "C2–C5": 1.51, "Ru1–F9": 2.12, "Ru1–F10": 2.1, "Ru1–F11": 2.03, "Ru1–F12": 1.92, "Ru1–H13": 1.69}, "bader_charge_e": -1.2, "bader_charges_e": {"Ru1": 1.24, "C2": -0.13, "C5": 0.03, "F9": -0.61, "F10": -0.62, "F11": -0.61, "F12": -0.56}, "work_function_eV": {"clean": 5.3, "with_it": 5.83}, "d_band_centre_of_the_bonded_atoms_when_clean_eV": -1.46, "largest_move_of_a_slab_atom_Å": 0.1, "wavenumbers_cm-1": "202i 50 56 60 91 111 123 153 174 196 208 249 257 293 304 322 338 366 415 439 466 543 670 824 934 1012 1056 1137 1189 1335 1358 1403 1406 1572 2640 2945 2951 3018 3036"}}, "run_times": ["a search for a fragment's poses with the learned potential PET-MAD (76 atoms): 524 s on 16 vCPUs (Intel Xeon).", "a search for a step's saddles with the learned potential PET-MAD (77 atoms): 2,325 s on 16 vCPUs (Intel Xeon).", "rev-vdW-DF2 search for a saddle and its ends in our DFT code, with the learned potential PET-MAD choosing the steps (77 atoms): 1,312 s on 16 vCPUs (AMD EPYC).", "rev-vdW-DF2 relaxation of a slab in our DFT code (64 atoms): 29 s on 16 vCPUs (AMD EPYC).", "rev-vdW-DF2 single point on a slab in our DFT code, with a search for lower electronic states, 3 runs (64 to 77 atoms): 18 to 347 s each on 16 vCPUs (AMD EPYC).", "r²SCAN+rVV10 single point on a slab in our DFT code, with a search for lower electronic states, 2 runs (64 to 77 atoms): 115 to 196 s each on 16 vCPUs (AMD EPYC).", "optB88-vdW single point on a slab in our DFT code, with a search for lower electronic states, 2 runs (64 to 77 atoms): 35 to 63 s each on 16 vCPUs (AMD EPYC).", "RPBE single point on a slab in our DFT code, with a search for lower electronic states, 2 runs (64 to 77 atoms): 31 to 69 s each on 16 vCPUs (AMD EPYC, Intel Xeon).", "searches for saddles and their ends with a learned potential, and not DFT (77 atoms): 40 s on one shared H100.", "rev-vdW-DF2 force constants of an adsorbate by finite differences in our DFT code, 3 runs (77 atoms): 346 to 960 s each on 16 vCPUs (AMD EPYC, Intel Xeon)."]}